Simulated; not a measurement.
{"formula": "C10H8Br2CuN2", "space_group": "C2/c", "property": "band gap", "method": {"name": "HSE06, without phonons or spin–orbit coupling", "program": "dft", "known_error": "In our tests on 44 magnetic insulators of 3d metals, HSE06 missed the measured gap, mostly an edge of absorption, by 0.7 eV on average, and was usually too wide."}, "notes": ["The least direct gap is taken within one spin.", "HSE06's band edges were sought on its k-mesh, at points where the ground state's bands lie at or near their edges, and where its own levels pointed to a narrower gap. So a place that symmetry doesn't fix is usually taken from those bands, and is only rough.", "Excitations within a partly filled d shell can absorb light far below this gap.", "Coordinates of k are in the reciprocal axes of the conventional cell.", "The remaining notes are on the crystal's structure and ground state.", "r²SCAN binds monovalent Cu in halides too weakly against divalent Cu and the metal, by 0.3 to 0.5 eV for each Cu atom in our tests against measurement. So it makes the real CuCl, CuBr and CuI unstable, and halides with less Cu too stable.", "r²SCAN+rVV10 can choose the wrong magnetic order, or give one to a crystal that really has none."], "caution": "The crystal's structure or ground state is in some doubt; see the notes after the results.", "structure": {"cell": {"a": 16.248, "b": 9.267, "c": 7.33, "beta": 109.12}, "sites": [["N", "8f", 0.0736, 0.2414, 0.3945], ["H", "8f", 0.06, 0.3963, 0.8512], ["H", "8f", 0.1699, 0.1247, 0.5888], ["H", "8f", 0.2005, 0.4137, 0.1137], ["H", "8f", 0.257, 0.3422, 0.7422], ["Cu", "4e", 0, 0.0754, 0.25], ["C", "8f", 0.0415, 0.3728, 0.3288], ["C", "8f", 0.0857, 0.4987, 0.4062], ["C", "8f", 0.1484, 0.2329, 0.5406], ["C", "8f", 0.1645, 0.489, 0.5546], ["C", "8f", 0.1962, 0.354, 0.6244], ["Br", "8f", 0.0948, 0.1093, 0.9435]], "relaxed_in": "r²SCAN+rVV10", "starting_structure": "a measured one from the Crystallography Open Database"}, "values": {"band_gap_eV": 2.88, "gap_type": "between opposite spins", "valence_top_at": "zone-boundary point k = (1, 0, 0)", "conduction_bottom_at": "near k = (0, 0.42, 0)", "least_direct_gap_eV": 2.9, "least_direct_gap_at": "zone-boundary point k = (1, 0, 0)", "sizes_of_the_largest_moments_within_atomic_spheres_μB": {"Cu": 0.66}}, "ground_state": {"method": "r²SCAN+rVV10", "program": "dft", "energy_above_hull_meV_per_atom": 244, "band_gap_eV": 1.25, "magnetic_order": "ferromagnetic", "kind_of_order_is_decided_in_this_method": false}, "notes_on_the_results": {"notes": ["The valence top is in the majority spin, and the conduction bottom in the other.", "The remaining notes are on the crystal's structure and ground state.", "The magnetic order is undecided, since the lowest states are too close to rank with confidence.", "The gap depends on the order: in r²SCAN+rVV10 and on the same k-points, another state, with opposed spins and no net moment, has a gap that is 0.11 eV wider."]}, "run_times": {"this_property": ["HSE06 single point with band energies (46 atoms, 24 k-points, bands at 6 k-points, spin-polarised): 3.3 min on 16 vCPUs (Intel Xeon)."]}}